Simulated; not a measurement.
{"formula": "Nd2B8O15", "space_group": "P2/c", "property": "elastic stiffness", "method": {"name": "r²SCAN, from the stresses under strains of about 1% with the atoms relaxed, at 0 K", "program": "our DFT code", "known_error": "In our tests of r²SCAN on semiconductors and insulators without moments, the bulk modulus was typically 6% from the measured one (167 crystals), and the shear modulus 4%, mostly too high (57)."}, "notes": ["The constants are the independent ones, in Voigt's notation, with x along a and y in the plane of a and b.", "The first three moduli are a polycrystal's, as Hill's means of Reuss's and Voigt's bounds, and they give the sound speeds and the Debye temperature. The hydrostatic bulk modulus is a single crystal's, in the limit of zero pressure. The minimum conductivity is Cahill's estimate of what vibrations alone would carry in the same solid fully disordered, at high temperature, and isn't the crystal's.", "An elastically stable crystal can still have unstable vibrations.", "With 4f held in the core, any softening from those electrons' order or their response to a strain is left out. In our tests on 19 such crystals of trivalent lanthanides, eight of them elements, the bulk modulus was typically 4% from the measured one.", "The remaining notes are on the crystal's structure and ground state.", "Nd is calculated as trivalent, with its 4f electrons held in the core, so their moment and levels are left out. Its PAW file is pslibrary's, regenerated with an added f projector that was set by agreement with VASP.", "The gap in r²SCAN is usually too narrow, but the 4f levels that are left out, above all Pr's and Tb's, can really lie inside a wide gap, and make the real one narrower still."], "values": {"bulk_modulus_GPa": 195, "shear_modulus_GPa": 125, "young_modulus_GPa": 309, "poisson_ratio": 0.24, "elastically_stable": true, "elastic_constants_GPa": {"C11": 330, "C12": 111, "C13": 149, "C22": 417, "C23": 73.4, "C33": 343, "C44": 96.5, "C55": 149, "C66": 148, "C15": 7.7, "C25": 16.6, "C35": -11.0, "C46": 17.7}, "density_g_per_cm3": 4.8, "hydrostatic_bulk_modulus_GPa": 195, "bulk_modulus_bounds_GPa": [195, 195], "shear_modulus_bounds_GPa": [120, 129], "universal_anisotropy_index": 0.37, "bulk_over_shear_modulus": 1.56, "young_moduli_along_x_y_z_GPa": [249, 376, 273], "linear_compressibilities_along_x_y_z_per_TPa": [1.65, 1.64, 1.84], "longitudinal_sound_speed_km_per_s": 8.68, "transverse_sound_speed_km_per_s": 5.1, "mean_sound_speed_km_per_s": 5.65, "debye_temperature_K": 824, "minimum_lattice_thermal_conductivity_W_per_m_K": 2.5}, "structure": {"cell": {"a": 9.115, "b": 4.199, "c": 12.467, "beta": 116.95}, "sites": [["Nd", "4g", 0.1417, 0.2391, 0.4476], ["B", "4g", 0.1059, 0.2854, 0.7037], ["B", "4g", 0.283, 0.2294, 0.234], ["B", "4g", 0.4057, 0.2844, 0.8734], ["B", "4g", 0.4126, 0.2078, 0.0852], ["O", "2e", 0, 0.8531, 0.25], ["O", "4g", 0.0253, 0.2433, 0.5777], ["O", "4g", 0.1397, 0.3774, 0.2358], ["O", "4g", 0.2768, 0.1206, 0.7628], ["O", "4g", 0.2853, 0.2749, 0.1213], ["O", "4g", 0.3372, 0.3108, 0.9587], ["O", "4g", 0.4279, 0.3761, 0.3389], ["O", "4g", 0.4413, 0.1302, 0.5883]], "relaxed_in": "r²SCAN", "starting_structure": "a calculated one from the Materials Project"}, "ground_state": {"method": "r²SCAN", "program": "our DFT code", "energy_above_hull_meV_per_atom": 10, "magnetic_order_without_4f_moments": "none"}, "run_times": {"this_property": ["Our DFT code, r²SCAN relaxation in a fixed cell for the elastic constants, 9 runs (50 atoms, 48 k-points): from 21 s (5 steps) to 83 s (6 steps) on 16 vCPUs, summing to 6.8 min."]}}